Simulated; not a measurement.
{"formula": "Zr6SnSb2", "space_group": "P-62m", "property": "orbital make-up of the electronic states", "method": {"name": "r²SCAN, with Löwdin's projections of the states", "program": "our DFT code", "known_error": "In our tests on 61 crystals, our DFT code and VASP agreed within 0.05 eV on a centre and 1 point on a share nine times in ten, but another choice of orbitals often changes a share by 10 to 60% of itself, and typically moves a centre by 0.1 eV, or by 0.3 for an early metal's d and 0.7 for a metal's p."}, "notes": ["Our DFT code projects the states on free atoms' orbitals, made orthogonal by Löwdin's method, and our own script averages over energy, so counts and shares are approximate.", "A shell's centre is the mean energy of the middle 80% of its filled states, over all its element's atoms, and its marks are the means around their 10% and 90% points. Its count includes its share of the bonds, so a formally empty shell has one too.", "Energies are from the Fermi level, and states are counted down to −17 eV. A shell may have gaps between its marks, so its centre is a mean and needn't be a level. Weight in a distant band can pull a mark far out, and the centre too.", "Densities of states are of both spins, and are converged to about 5%, except beside narrow peaks and in dips. Those at the Fermi level are averaged over about 0.1 eV, so beside a steep edge they take in its tail.", "The rest of the states lies in shells that aren't named, such as most elements' outer s, or in no orbital, as between the atoms. Most metals' empty p shells aren't projected on, so their neighbours' counts and shares take in part of that weight.", "These states are calculated without spin–orbit coupling, which would split Sb 5p and Sn 5p."], "values": {"filled_shells": {"Zr 4d": {"electrons_per_atom": 3.2, "centre_eV": -1.87, "lower_mark_eV": -5.0, "upper_mark_eV": -0.6}, "Sn 5s": {"electrons_per_atom": 1.3, "centre_eV": -8.39, "lower_mark_eV": -8.8, "upper_mark_eV": -6.4}, "Sn 5p": {"electrons_per_atom": 3.0, "centre_eV": -3.02, "lower_mark_eV": -4.6, "upper_mark_eV": -1.7}, "Sb 5s": {"electrons_per_atom": 1.5, "centre_eV": -10.46, "lower_mark_eV": -10.9, "upper_mark_eV": -9.1}, "Sb 5p": {"electrons_per_atom": 3.7, "centre_eV": -3.84, "lower_mark_eV": -5.1, "upper_mark_eV": -2.3}}, "states_at_the_fermi_level_per_eV_per_atom": 0.27, "mean_states_per_eV_per_atom_in_ranges_from_the_fermi_level": {"−1.5 to 0 eV": 0.97, "−0.3 to 0 eV": 0.3, "0 to 0.3 eV": 0.48, "0 to 1.5 eV": 0.78}, "shares_at_the_fermi_level_percent": {"Zr 4d": 89, "Sb 5p": 3, "Sn 5p": 1, "the rest": 6}, "states_at_the_fermi_level_per_eV_per_atom_of_its_element": {"Zr 4d": 0.36, "Sn 5s": 0.004, "Sn 5p": 0.036, "Sb 5s": 0.002, "Sb 5p": 0.039}}, "structure": {"cell": {"a": 7.681, "c": 4.041}, "sites": [["Zr", "3f", 0.407, 0, 0], ["Zr", "3g", 0.7441, 0, 0.5], ["Sn", "1a", 0, 0, 0], ["Sb", "2d", "1/3", "2/3", 0.5]], "relaxed_in": "r²SCAN", "starting_structure": "a calculated one from the Open Quantum Materials Database"}, "ground_state": {"method": "r²SCAN", "program": "our DFT code", "energy_above_hull_meV_per_atom": 23, "magnetic_order": "none"}, "notes_on_the_results": {"notes": ["Within 1.5 eV of the Fermi level the density of states, per eV and atom and averaged over about 0.1 eV, is highest (1.80) at −1.40 eV. It stays above half of that from −1.58 to −0.73 eV, which reaches beyond those 1.5 eV. Within 1.5 eV of the Fermi level it is lowest (0.26) at −0.05 eV."]}, "run_times": {"this_property": ["Our DFT code, r²SCAN single point with density of states (9 atoms, 324 k-points, 1,600-point k-mesh for the density of states): 26 s on 16 vCPUs (AMD EPYC)."]}}